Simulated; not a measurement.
{"formula": "Rb4(O2)3", "space_group": "Fdd2", "property": "relaxed structure and formation energy", "method": {"name": "r²SCAN", "program": "dft", "known_error": "On oxides and halides in our tests, it missed measured formation enthalpies by 0.07 eV per atom and volumes by 1% on average. Its competing phases and elements may have used any of our builds. Put on one zero, their energies agreed within 0.13 meV per atom in nine of ten, but about one magnetic run in fifty ended in another state."}, "notes": ["The hull is built from a list of measured and predicted phases of these elements, in the same method. Most of those were relaxed by a learned potential and then loosely by DFT, which in a few left the potential's cell as it was.", "The formula unit of a net moment is Rb₂O₃.", "The states at the Fermi level are averaged over about 0.1 eV.", "A label such as Rb1 counts that element's sites, in the structure's order.", "The formation energy is relative to bcc Rb and O₂ molecules.", "r²SCAN can give a metal moments that are too large, or that the real one lacks, and can choose the wrong order."], "caution": "Some of these results are doubtful; see the notes after them.", "structure": {"cell": {"a": 11.68, "b": 14.328, "c": 9.551}, "sites": [["Rb", "16b", 0.046, 0.1298, 0], ["Rb", "16b", 0.104, 0.3998, 0.8867], ["O", "8a", 0, 0, 0.6168], ["O", "8a", 0, 0, 0.7626], ["O", "16b", 0.0285, 0.2434, 0.2609], ["O", "16b", 0.0927, 0.2167, 0.3749]], "relaxed_in": "r²SCAN", "before_relaxation": {"source": "a calculated one from the Materials Project", "space_group": "I-42d", "cell": {"a": 8.97, "c": 10.383}, "sites": [["Rb", "16e", 0.0478, 0.1963, 0.2985], ["O", "8c", 0, 0, 0.0704], ["O", "16e", 0.1274, 0.2252, 0.5623]]}}, "values": {"formation_energy_eV_per_atom": -1.015, "energy_above_hull_meV_per_atom": 0, "cohesive_energy_eV_per_atom": 3.02, "band_gap_eV": 0.0, "states_at_fermi_level_per_eV_per_atom": 0.41, "unenhanced_sommerfeld_coefficient_mJ_per_K2_per_mol_of_atoms": 0.97, "density_g_per_cm3": 3.64, "volume_Å3_per_atom": 19.98, "magnetic_order": "ferromagnetic", "kind_of_order_is_decided_in_this_method": false, "net_moment_μB_per_formula_unit": 1.0, "dimensions_of_bonding": 3, "is_polar": true, "nearest_neighbours_Å": {"O–O": 1.38, "Rb–O": 2.75}, "neighbours": {"Rb1": "9 O at 2.83 to 3.20 Å [1 more O at 3.59 Å]", "Rb2": "7 O at 2.75 to 2.99 Å", "O1": "1 O at 1.39 Å and 6 Rb (2 at 2.75, 2 at 2.89 and 2 at 3.20 Å)", "O2": "1 O at 1.39 Å and 6 Rb (2 at 2.94, 2 at 2.98 and 2 at 2.99 Å)", "O3": "1 O at 1.38 Å and 5 Rb at 2.81 to 3.05 Å", "O4": "1 O at 1.38 Å and 5 Rb at 2.75 to 3.00 Å"}, "shortest_distances_of_other_pairs_Å": {"Rb–Rb": 3.67}, "lowest_mixture_of_other_formulas": [{"formula": "RbO2", "space_group": "Immm", "share_of_atoms": 0.6, "formation_energy_eV_per_atom": -0.936, "structure_is_by_analogy": true}, {"formula": "Rb2O2", "space_group": "Immm", "share_of_atoms": 0.4, "formation_energy_eV_per_atom": -1.125, "structure_is_from": "the Materials Project"}], "energy_above_that_mixture_meV_per_atom": -4}, "measured": ["Measured on Rb2O3 (I-43d): density 3.53 g/cm³ (273 K).", "Measured on Rb2O3 (I-43d): formation enthalpy -527.5 kJ/mol (298 K).", "Measured on Rb2O3 (I-43d): formation enthalpy -508.7 kJ/mol (298 K).", "Measured on Rb2O3 (I-43d): volume 20.03 Å³/atom (diffraction)."], "notes_on_the_results": {"notes": ["DFT reaches this structure both by itself and after a learned potential has taken the relaxation's first steps. No distortion of lower symmetry was looked for, except any that an order of spins or orbitals brings, so the crystal may be unstable against one.", "The crystal's relaxation began in space group I-42d with 20 atoms in the primitive cell, and didn't keep that symmetry.", "Another structure of this formula, one from our own calculations in space group R3c, lies 1 meV per atom below the crystal, which counts as a tie, and its volume is about 2% smaller.", "Another structure of this formula, a measured one (COD 1537464) in space group I-43d, lies 5 meV per atom above the crystal, which counts as a tie, and its volume is about 2% smaller.", "The magnetic order is undecided, since an order that lay near or below parallel spins in rougher runs has no final run on this structure.", "The crystal's O₂ or O₃ groups have unpaired electrons, which r²SCAN spreads into a band. The superoxides of K, Rb and Cs are really insulators (Kováčik et al., 2012, arXiv:1206.1423), and this crystal may well be one too."]}, "run_times": {"relaxation_and_ground_state": ["r²SCAN single point, 10 runs (20 atoms): from 14 s (75 k-points, light settings) to 32 s (75 k-points, spin-polarised, light settings) on 4 vCPUs (AMD EPYC), summing to 3.9 min.", "r²SCAN single point, 22 runs (spin-polarised): from 9 s (20 atoms, 75 k-points, light settings) to 85 s (40 atoms, 32 k-points, light settings) on 16 vCPUs (AMD EPYC), summing to 11 min.", "r²SCAN relaxation, 23 runs (spin-polarised): from 20 s (20 atoms, 5×5×5 k-mesh, 2 steps) to 11 min (40 atoms, 50 k-points, 17 steps) on 16 vCPUs (AMD EPYC), summing to 73 min.", "r²SCAN single point with band energies, 3 runs (20 atoms, 245 k-points, spin-polarised): from 67 s (bands at 9 k-points) to 1.8 min (bands at 194 k-points) on 16 vCPUs (AMD EPYC), summing to 4.0 min.", "Together these used 24 vCPU-hours."]}}